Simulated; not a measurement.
{"formula": "SrSn3Te4", "space_group": "P4/mmm", "property": "Mössbauer parameters", "of": {"nucleus": "119Sn"}, "method": {"name": "r²SCAN+rVV10", "program": "dft", "known_error": "In our tests its isomer shifts missed 27 measured ones by 0.12 mm/s on average, and its splittings were typically a quarter off, and too large for tin(II)."}, "notes": ["The parameters are for atoms at rest. Velocities are for the γ ray of 23.87 keV. The splitting has the sign of eQVzz, for the excited level's tabulated quadrupole moment Q of −132 mb (Stone, IAEA, INDC(NDS)-0833, 2021). A site's number counts its element's sites in the structure's order.", "The isomer shift is against CaSnO₃ or SnO₂, from the density at the nucleus by a straight line that is fitted to the measured shifts of 27 sites. How well it ranks similar crystals hasn't been tested.", "Spin–orbit coupling is left out, which can move the gradients at and beside Sn and Te. In our tests it moved some heavy elements' by next to nothing, and Bi's in Bi₂Se₃ by over half.", "The remaining notes are on the crystal's structure and ground state.", "The ground state's two gaps alone don't show whether spin–orbit coupling has inverted the bands.", "With spin–orbit coupling a gap in r²SCAN+rVV10 is usually too narrow, unless the bands are inverted, so it needn't be nearer the real one than the gap without."], "caution": "The crystal's structure or ground state is in some doubt; see the notes after the results.", "values": {"sites": {"Sn1": {"isomer_shift_mm_per_s": 3.61, "quadrupole_splitting_mm_per_s": -0.08, "Vzz_1e21_V_per_m2": 0.92, "asymmetry": 0, "Vzz_axis": "along c (towards a neighbouring Te)"}, "Sn2": {"isomer_shift_mm_per_s": 3.57, "quadrupole_splitting_mm_per_s": -0.08, "Vzz_1e21_V_per_m2": 0.92, "asymmetry": 0, "Vzz_axis": "along c (towards a neighbouring Te)"}}, "mean_isomer_shift_mm_per_s": 3.58}, "structure": {"cell": {"a": 4.54, "c": 12.906}, "sites": [["Sr", "1a", 0, 0, 0], ["Sn", "1b", 0, 0, 0.5], ["Sn", "2h", 0.5, 0.5, 0.2534], ["Te", "1c", 0.5, 0.5, 0], ["Te", "1d", 0.5, 0.5, 0.5], ["Te", "2g", 0, 0, 0.2566]], "relaxed_in": "r²SCAN+rVV10", "starting_structure": "a calculated one, made by putting other elements into a structure from the Materials Project or the Crystallography Open Database and relaxing it with the learned potential PET-OMat"}, "ground_state": {"method": "r²SCAN+rVV10", "program": "dft", "energy_above_hull_meV_per_atom": 28, "magnetic_order": "none"}, "notes_on_the_results": {"notes": ["By Löwdin's projections, Sn1's valence shell holds 1.90 s and 1.90 p electrons, of which the p orbital along the axis of Vzz holds 0.62 electrons, and the two across it 0.64 each on average; Sn2's valence shell holds 1.89 s and 1.89 p electrons, of which the p orbital along the axis of Vzz holds 0.62 electrons, and the two across it 0.63 each on average. These counts move charge from anions to cations, so they compare only between sites with like neighbours, and to about 0.03 electron. In our tests an imbalance of under 0.2 electron followed the gradient poorly. In a few test crystals an s electron was worth about +3.6 mm/s of shift, and a p electron −0.4.", "The remaining notes are on the crystal's structure and ground state.", "In r²SCAN+rVV10, a gap as narrow as this crystal's is often half the real one, or less."]}, "run_times": {"this_property": ["r²SCAN+rVV10 single point with electric field gradients (8 atoms, 128 k-points): 14 s on 4 vCPUs (AMD EPYC).", "r²SCAN+rVV10 single point (8 atoms, 128 k-points): 14 s on 4 vCPUs (AMD EPYC).", "Together these used 1.9 vCPU-minutes."]}}